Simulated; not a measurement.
{"formula": "Zr3TiAs4", "space_group": "P3m1", "property": "relaxed structure and formation energy", "method": {"name": "r²SCAN", "program": "dft", "known_error": "On compounds other than oxides and halides in our tests, it missed measured formation enthalpies by 0.06 eV per atom and volumes by 1.6% on average. Its competing phases and elements may have used any of our builds. Put on one zero, their energies agreed within 0.13 meV per atom in nine of ten, but about one magnetic run in fifty ended in another state."}, "notes": ["A learned potential took the relaxation's first steps, and DFT finished it. No distortion of lower symmetry was looked for, except any that an order of spins or orbitals brings, so the crystal may be unstable against one.", "The hull is built from a list of measured and predicted phases of these elements, in the same method. Most of those were relaxed by a learned potential and then loosely by DFT, which in a few left the potential's cell as it was.", "In our tests the cohesive energies of 22 transition metals missed by 0.4 eV per atom on average, and a compound carries its elements' errors in proportion.", "The states at the Fermi level are averaged over about 0.1 eV.", "A label such as Zr1 counts that element's sites, in the structure's order.", "Our list of phases has no other structure of this formula, so none was compared."], "values": {"formation_energy_eV_per_atom": -1.256, "energy_above_hull_meV_per_atom": 7, "cohesive_energy_eV_per_atom": 5.41, "band_gap_eV": 0.0, "states_at_fermi_level_per_eV_per_atom": 0.38, "unenhanced_sommerfeld_coefficient_mJ_per_K2_per_mol_of_atoms": 0.89, "density_g_per_cm3": 6.55, "volume_Å3_per_atom": 19.68, "magnetic_order": "none", "dimensions_of_bonding": 3, "is_polar": true, "nearest_neighbours_Å": {"Ti–As": 2.55, "Zr–As": 2.67}, "neighbours": {"Zr1": "6 As (3 at 2.68 and 3 at 2.78 Å), 7 Zr (1 at 3.45 and 6 at 3.79 Å) and 3 Ti at 3.60 Å [ZrAs₆ octahedron, angles 86 to 92°]", "Zr2": "6 As (3 at 2.67 and 3 at 2.79 Å) and 10 Zr (1 at 3.45, 3 at 3.76 and 6 at 3.79 Å) [ZrAs₆ octahedron, angles 86 to 92°]", "Zr3": "6 As (3 at 2.67 and 3 at 2.79 Å), 1 Ti at 3.29 Å and 9 Zr (3 at 3.76 and 6 at 3.79 Å) [ZrAs₆ octahedron, angles 86 to 92°]", "Ti": "6 As (3 at 2.55 and 3 at 2.69 Å) and 4 Zr (1 at 3.29 and 3 at 3.60 Å) [TiAs₆ octahedron, angles 87 to 96°]", "As1": "3 Ti at 2.69 Å and 3 Zr at 2.79 Å", "As2": "6 Zr (3 at 2.78 and 3 at 2.79 Å)", "As3": "6 Zr at 2.67 Å", "As4": "3 Ti at 2.55 Å and 3 Zr at 2.68 Å"}, "shortest_distances_of_other_pairs_Å": {"Ti–Ti": 3.79}, "lowest_mixture_of_other_formulas": [{"formula": "ZrAs", "space_group": "P6_3/mmc", "share_of_atoms": 0.75, "formation_energy_eV_per_atom": -1.332, "structure_is_from": "the Materials Project"}, {"formula": "TiAs", "space_group": "P6_3/mmc", "share_of_atoms": 0.25, "formation_energy_eV_per_atom": -1.06, "structure_is_from": "the Materials Project"}], "energy_above_that_mixture_meV_per_atom": 7}, "structure": {"cell": {"a": 3.788, "c": 12.675}, "sites": [["Zr", "1a", 0, 0, 0], ["Zr", "1a", 0, 0, 0.2725], ["Zr", "1b", "1/3", "2/3", 0.514], ["Ti", "1b", "1/3", "2/3", 0.7739], ["As", "1a", 0, 0, 0.6503], ["As", "1b", "1/3", "2/3", 0.136], ["As", "1c", "2/3", "1/3", 0.3931], ["As", "1c", "2/3", "1/3", 0.8774]], "relaxed_in": "r²SCAN", "before_relaxation": {"source": "a calculated one from the Open Quantum Materials Database", "space_group": "P3m1", "cell": {"a": 3.793, "c": 12.737}, "sites": [["Zr", "1a", 0, 0, 0], ["Zr", "1a", 0, 0, 0.2731], ["Zr", "1b", "1/3", "2/3", 0.5146], ["Ti", "1b", "1/3", "2/3", 0.7744], ["As", "1a", 0, 0, 0.6517], ["As", "1b", "1/3", "2/3", 0.1364], ["As", "1c", "2/3", "1/3", 0.394], ["As", "1c", "2/3", "1/3", 0.8766]]}}, "notes_on_the_results": {"notes": ["Through its 6 As, Zr1 shares a face with 1 Zr, edges with 6 Zr and 3 Ti, and corners with 6 Zr (Zr–As–Zr 134°) and 3 Ti. Through its 6 As, Zr2 shares a face with 1 Zr, edges with 9 Zr, and corners with 9 Zr (Zr–As–Zr 134 to 180°). Through its 6 As, Zr3 shares a face with 1 Ti, edges with 9 Zr, and corners with 3 Zr (Zr–As–Zr 180°) and 6 Ti. Through its 6 As, Ti shares a face with 1 Zr, edges with 3 Zr and 6 Ti, and corners with 9 Zr.", "The formation energy is relative to ω-Zr (lower in r²SCAN than its usual form), ω-Ti (lower in r²SCAN than its usual form) and black As (not its usual form).", "The relaxed crystal is itself among the listed phases, one from OQMD.", "No lower state came from starting with parallel or opposed spins."]}, "run_times": {"relaxation_and_ground_state": ["The learned potential PET-MAD, first guess at the structure, which DFT may not use (8 atoms): 14 s on 4 vCPUs (AMD EPYC).", "r²SCAN single point, 10 runs: from 4 s (8 atoms, 225 k-points, light settings) to 95 s (16 atoms, 150 k-points, spin-polarised, light settings) on 4 vCPUs, summing to 4.5 min.", "r²SCAN single point (16 atoms, 144 k-points, spin-polarised, light settings): 9 s on 16 vCPUs (AMD EPYC).", "r²SCAN relaxation (8 atoms, 300 k-points, 4 steps): 32 s on 4 vCPUs (Intel Xeon Platinum 8375C).", "r²SCAN single point with band energies (8 atoms, 324 k-points, bands at 206 k-points): 26 s on 4 vCPUs (Intel Xeon 6975P-C).", "Together these used 25 vCPU-minutes."]}}